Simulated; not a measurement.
{"formula": "RbF", "space_group": "Fm-3m", "property": "the thermal expansion, the Grüneisen parameter, and the volume and bulk modulus when warm", "method": {"name": "quasi-harmonic phonons, starting from the crystal as relaxed in r²SCAN", "program": "The DFT code; the learned potential PET-OMAD; the learned potential PET-MAD; the learned potential PET-OMat", "settings": {"functional": "PBEsol", "axes": false}, "run_in": "PBEsol", "by_quantity": ["bulk modulus: PBEsol, Reuss's bound at 300 K, on the crystal relaxed again in that", "Grüneisen parameter, linear thermal expansion: PBEsol, quasi-harmonic to first order, at 300 K, on the crystal relaxed again in that", "heat capacity: PBEsol, quasi-harmonic to first order, at constant pressure, with the electrons' part, if any, at 300 K, on the crystal relaxed again in that"], "in_general": "Phonons at a few wavevectors are calculated with the crystal pulled and pushed, after relaxing it in the chosen functional. Grüneisen's relation gives the expansion, at the volume of 0 K. Further anharmonicity and magnetic disorder are left out. For 50 simple crystals at 300 K, PBEsol and r²SCAN were typically 5–10% off measurement, and one time in ten a quarter off (Adachi, 2009; Corruccini and Gniewek, 1961; others). The DFT code gives the forces and stresses. Our own scripts take the compliance and the phonons by finite differences, and sum over the modes. Learned potentials, on structures that they relaxed, usually guide the choice of wavevectors and swelling.", "caveats": ["Learned potentials only chose its wavevectors and screened its stability.", "Here the full approximation takes each frequency as a straight line in the strain. In our test on seven cubic crystals, a fifth to a third of its rise over the first-order value came from that simplification.", "This first-order formula was chosen here over the full quasi-harmonic one because it matched measured expansions better, and this crystal may have been among those compared."]}, "caution": "Some of these results are doubtful; see the notes after them.", "structure": {"cell": {"a": 5.636}, "sites": [["Rb", "4a", 0, 0, 0], ["F", "4b", 0.5, 0.5, 0.5]], "relaxed_in": "r²SCAN", "starting_structure": "a measured one from the Crystallography Open Database"}, "values": {"mean_linear_thermal_expansion_at_300_K_by_PBEsol_in_10⁻⁶/K": 36.3, "mean_linear_thermal_expansion_from_300_to_1000_K_by_PBEsol_in_10⁻⁶/K": null, "mean_Grüneisen_parameter_at_300_K_by_PBEsol": 1.68, "thermal_pressure_coefficient_at_300_K_by_PBEsol_in_MPa/K": 3.02, "Reuss_bulk_modulus_at_300_K_by_PBEsol_in_GPa": "24.7 (and 29.0 at 0 K without vibrations)", "heat_capacity_at_constant_pressure_at_300_K_by_PBEsol_in_J/(K·mol_of_atoms)": 25.4, "volume_at_300_K_with_vibrations_by_PBEsol_in_Å³_per_atom": "22.85 (and 22.06 without them)", "mean_linear_thermal_expansion_at_300_K_in_the_full_quasi-harmonic_approximation_by_PBEsol_in_10⁻⁶/K": null, "share_of_the_positive_part_of_the_expansion_at_300_K_that_modes_with_a_negative_Grüneisen_parameter_cancel_by_PBEsol_in_%": 2}, "notes_on_the_results": {"notes": ["Thermal expansion, quasi-harmonic to first order, in the DFT code with PBEsol, after relaxing the crystal again in that method, to 22.06 Å³ per atom. The phonons are frozen waves at 5 special wavevectors, in supercells of up to 8 atoms, with the crystal pulled and pushed by up to 0.8%. The wavevectors were chosen by the learned potentials PET-OMAD and PET-MAD, which give 38.0 and 45.1 × 10⁻⁶/K for the mean coefficient, on structures that the potentials relaxed and DFT didn't. In our tests such a set typically missed a denser one's mean coefficient by 1%, and one time in ten by 4%.", "At 300 K the mean linear coefficient is 36.3 × 10⁻⁶/K. The mean coefficient is 27.7 at 100 K, 34.7 at 200 K, 37.0 at 400 K and 37.2 at 500 K. By 700 K its mean length has changed by over 1.7%, beyond which this first-order theory isn't trusted. At face value, and if the crystal stays solid, it gives 37.5 at 700 K, 37.6 at 1000 K, 37.7 at 1300 K and an average of 37.3 from 300 to 1000 K, which isn't counted as a result. The modes and the stiffness are kept as at 0 K, so a real crystal's coefficient usually rises further when hot.", "At 300 K the coefficient is the mean Grüneisen parameter, 1.68, times the heat capacity, 1.79 J/(K cm³), over three times the bulk modulus, 27.7 GPa by Reuss's bound, all at the volume that zero-point motion gives at 0 K. The first two multiply to the thermal pressure coefficient, by which the pressure rises at fixed volume: 3.02 MPa/K. The full quasi-harmonic approximation, which lets the crystal soften as it swells, gives 48.3 × 10⁻⁶/K, which differs by over 15%, and so isn't counted as a result. In our test on alkali halides it was, in PBEsol, 30 to 60% above measurement, and in r²SCAN 10 to 25%, while the first-order value was within 10% in both. Here the full approximation takes each frequency as a straight line in the strain. In our test on seven cubic crystals, a fifth to a third of its rise over the first-order value came from that simplification.", "The lower half of the modes, at 76 cm⁻¹ on average and with 94% of their kinetic energy on Rb, have a Grüneisen parameter of 1.21, and add 13.3 × 10⁻⁶/K to the mean coefficient. For the upper half (172 cm⁻¹, 94% on F) those are 2.18 and 23.0. In our test, a finer set of wavevectors typically moved such a parameter by under 0.1, but by up to 0.4, and a frequency by up to 6%. Modes with a negative Grüneisen parameter cancel 2% of what the rest adds.", "Zero-point motion changes the static crystal's volume by +1.07%, and warming to 300 K by a further +2.47%, which makes 22.85 Å³ per atom. That takes the bulk modulus from the static crystal's 29.0 GPa to 24.7. The heat capacity at 300 K is 24.1 J/(K·mol of atoms) at constant volume, and 25.4 at constant pressure.", "The calculated modes' frequencies follow, in cm⁻¹ at the volume of 0 K, with each one's Grüneisen parameter under an even pressure in brackets. At q = (1/4, 1/4, 1/4), which stands for 12.5% of the zone: 2 × 49 (2.40), 80 (1.29), 2 × 147 (2.69), 251 (1.20). At q = (1/2, 0, 0), which stands for 12.5% of the zone: 2 × 43 (−0.81), 92 (2.60), 2 × 147 (2.85), 222 (1.11). At q = (3/4, 1/4, 1/4), which stands for 37.5% of the zone: 64 (1.12), 80 (1.61), 103 (0.99), 150 (2.63), 156 (2.39), 200 (1.42). At q = (1/2, 1/2, 0), which stands for 25.0% of the zone: 67 (2.65), 69 (−0.17), 103 (1.76), 151 (2.46), 153 (2.61), 221 (1.26). At W, which stands for 12.5% of the zone: 83 (1.92), 2 × 86 (0.17), 2 × 158 (2.32), 175 (1.94). Here q is in the reciprocal axes of the conventional cell.", "In DFT the crystal is stable at the wavevectors that were calculated, near the volume that zero-point motion gives it, and hasn't been tested elsewhere. It is stable throughout the zone in the learned potentials PET-OMAD, PET-MAD and PET-OMat, on structures that the potentials relaxed and DFT didn't. Left out are defects, melting and other changes of phase, and any anharmonicity beyond the modes' shift with strain."], "on_the_method": {"caveats": ["The wavevectors were chosen by the learned potentials PET-OMAD and PET-MAD, which give 38.0 and 45.1 × 10⁻⁶/K for the mean coefficient, on structures that the potentials relaxed and DFT didn't. In our tests such a set typically missed a denser one's mean coefficient by 1%, and one time in ten by 4%.", "The full quasi-harmonic approximation, which lets the crystal soften as it swells and here, as a simplification, takes each frequency as a straight line in the strain, gives 48.3 × 10⁻⁶/K, which differs by over 15%, and so isn't counted as a result. In our test on alkali halides it was, in PBEsol, 30 to 60% above measurement, and in r²SCAN 10 to 25%, while the first-order value was within 10% in both.", "For the upper half (172 cm⁻¹, 94% on F) those are 2.18 and 23.0. In our test, a finer set of wavevectors typically moved such a parameter by under 0.1, but by up to 0.4, and a frequency by up to 6%."]}}, "run_times": {"this_calculation": ["PBEsol single point, 20 runs: from 1 s (2 atoms, 6×6×6 k-mesh) to 6 s (8 atoms, 4×4×4 k-mesh) on 4 vCPUs (Intel Xeon), summing to 61 s.", "PBEsol relaxation (2 atoms, 6×6×6 k-mesh, 4 steps): 1 s on 4 vCPUs (Intel Xeon).", "The learned potential PET-OMAD, relaxation, and quasi-harmonic phonons in supercells (2-atom unit cell): 22 s on 4 vCPUs (AMD EPYC).", "The learned potential PET-MAD, relaxation, and quasi-harmonic phonons in supercells (2-atom unit cell): 29 s on 4 vCPUs (AMD EPYC).", "The learned potential PET-OMat, relaxation, and quasi-harmonic phonons in supercells (2-atom unit cell): 16 s on 4 vCPUs (AMD EPYC).", "Together these used 8.6 vCPU-minutes."]}}